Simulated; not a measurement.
{"formula": "TeSeBr", "space_group": "Cmcm", "property": "plasma frequency and Fermi velocity", "method": {"name": "r²SCAN+rVV10", "program": "The DFT code and BoltzTraP2 26.3.1", "known_error": "In our tests on 28 metals, its plasma frequencies missed the measured ones by 13% in the median and were mostly too high, most of all in the magnets Fe and FeSn, at 1.7 and 2.6 times the measured."}, "notes": ["BoltzTraP2 interpolated the bands from 3702 irreducible k-points. The sums over the Fermi surface are at 300 K, without spin–orbit coupling. The plasma frequency is Drude's, unscreened. All electrons are taken to have one mean free path λ, which isn't calculated. Correlations that make electrons heavier are left out."], "caution": "The crystal's structure or ground state is in some doubt; see the notes after the results.", "structure": {"cell": {"a": 3.844, "b": 14.682, "c": 6.594}, "sites": [["Te", "4c", 0, 0.1897, 0.25], ["Se", "4c", 0, 0.8165, 0.25], ["Br", "4c", 0, 0.5459, 0.25]], "relaxed_in": "r²SCAN+rVV10", "starting_structure": "a calculated one from the Alexandria database"}, "values": {"plasma_frequency_eV": 4.12, "rms_fermi_velocity_1e5_m_per_s": 8.93, "resistivity_times_mean_free_path_1e-16_ohm_m2": 28.2, "lowest_plasma_frequency_eV": 0.61, "highest_plasma_frequency_eV": 6.79, "resistivity_times_mean_free_path_along_best_axis_1e-16_ohm_m2": 10.5, "resistivity_times_mean_free_path_along_worst_axis_1e-16_ohm_m2": 449}, "ground_state": {"method": "r²SCAN+rVV10", "program": "dft", "energy_above_hull_meV_per_atom": 53, "magnetic_order": "none"}, "notes_on_the_results": {"notes": ["The plasma frequency is 6.79 eV along c, 2.11 along a and 0.61 along b, with a root mean square of 4.12. On their own k-mesh, these sums have 0.25 states per eV and atom at the Fermi level.", "The resistivity times λ is 10.5 × 10⁻¹⁶ Ω m² along c, 108 along a and 449 along b, with a harmonic mean of 28.2.", "The remaining notes are on the crystal's structure and ground state.", "The crystal's relaxation moved far from the starting structure.", "Another structure of this formula, one from Alexandria in space group P-1, lies 30 meV per atom below the crystal."]}, "run_times": {"this_property": ["r²SCAN+rVV10 single point with band energies (6 atoms, 240 k-points, bands at 83 k-points): 13 s on 4 vCPUs (Intel Xeon).", "r²SCAN+rVV10 single point with band energies, 9 runs (6 atoms, 240 k-points): from 10 s (bands at 320 k-points) to 26 s (bands at 1,851 k-points) on 16 vCPUs (Intel Xeon), summing to 2.6 min.", "BoltzTraP2, band interpolation and Boltzmann transport, 4 runs (6 atoms, 2 bands): from 3 s (83 irreducible k-points) to 9 s (1,326 irreducible k-points) on 4 vCPUs (AMD EPYC), summing to 18 s.", "BoltzTraP2, band interpolation and Boltzmann transport (6 atoms, 2 bands, 3,702 irreducible k-points): 32 s on 32 vCPUs (AMD EPYC).", "Together these used 60 vCPU-minutes."]}}